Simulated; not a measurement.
{"formula": "SrMg2Cu9", "space_group": "P6_3/mmc", "property": "plasma frequency and Fermi velocity", "method": {"name": "r²SCAN", "program": "The DFT code and BoltzTraP2 26.3.1", "known_error": "In our tests on 28 metals, its plasma frequencies missed the measured ones by 13% in the median and were mostly too high, most of all in the magnets Fe and FeSn, at 1.7 and 2.6 times the measured."}, "notes": ["BoltzTraP2 interpolated the bands from 889 irreducible k-points. The sums over the Fermi surface are at 300 K, without spin–orbit coupling. The plasma frequency is Drude's, unscreened. All electrons are taken to have one mean free path λ, which isn't calculated. Correlations that make electrons heavier are left out."], "values": {"plasma_frequency_eV": 4.71, "rms_fermi_velocity_1e5_m_per_s": 5.96, "resistivity_times_mean_free_path_1e-16_ohm_m2": 14.7, "lowest_plasma_frequency_eV": 3.68, "highest_plasma_frequency_eV": 6.29, "resistivity_times_mean_free_path_along_best_axis_1e-16_ohm_m2": 9.38, "resistivity_times_mean_free_path_along_worst_axis_1e-16_ohm_m2": 20.6}, "structure": {"cell": {"a": 5.057, "c": 16.015}, "sites": [["Sr", "2c", "1/3", "2/3", 0.25], ["Mg", "4f", "1/3", "2/3", 0.0305], ["Cu", "2a", 0, 0, 0], ["Cu", "2b", 0, 0, 0.25], ["Cu", "2d", "1/3", "2/3", 0.75], ["Cu", "12k", 0.1682, 0.3364, 0.6219]], "relaxed_in": "r²SCAN", "starting_structure": "a calculated one from the Open Quantum Materials Database"}, "ground_state": {"method": "r²SCAN", "program": "dft", "energy_above_hull_meV_per_atom": 3, "magnetic_order": "none"}, "notes_on_the_results": {"notes": ["The plasma frequency is 3.68 eV in the ab plane and 6.29 along c, with a root mean square of 4.71. On their own k-mesh, these sums have 0.35 states per eV and atom at the Fermi level.", "The resistivity times λ is 20.6 × 10⁻¹⁶ Ω m² in the ab plane and 9.38 along c, with a harmonic mean of 14.7."]}, "run_times": {"this_property": ["r²SCAN single point with band energies, 11 runs (24 atoms, 192 k-points): from 25 s (bands at 24 k-points) to 4.0 min (bands at 320 k-points) on 16 vCPUs (Intel Xeon), summing to 22 min.", "BoltzTraP2, band interpolation and Boltzmann transport, 5 runs (24 atoms, 13 bands): from 4 s (24 irreducible k-points) to 19 s (889 irreducible k-points) on 4 vCPUs (AMD EPYC), summing to 45 s.", "Together these used 6.0 vCPU-hours."]}}